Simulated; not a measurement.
{"formula": "C15H16Cl2N2Pd", "space_group": "P-1", "property": "relaxed structure and formation energy", "method": {"name": "r²SCAN+rVV10", "program": "dft", "known_error": "On molecular and organic crystals with hydrogen in our tests, none with a Hubbard U, it put 14 formation energies 0.1 eV per atom below their measured enthalpies, and made volumes 5% too small, on average. Its competing phases and elements may have used any of our builds. Put on one zero, their energies agreed within 0.13 meV per atom in nine of ten, but about one magnetic run in fifty ended in another state."}, "notes": ["The hull is built from a list of measured and predicted phases of these elements, in the same method. Most of those were relaxed by a learned potential and then loosely by DFT, which in a few left the potential's cell as it was.", "In our tests the cohesive energies of 22 transition metals missed by 0.4 eV per atom on average, and a compound carries its elements' errors in proportion.", "The formation energy leaves out zero-point energy, which matters with so much hydrogen, and in our tests those of compounds rich in N–H bonds lay 0.06 to 0.19 eV per atom below their measured enthalpies.", "The cohesive energy is relative to free atoms, and not to free molecules.", "An organic compound can lie far above the hull and still keep, since its bonds change only over high barriers.", "The groups are judged by their atoms' distances, and leave out bonds to metals.", "A label such as N1 counts that element's sites, in the structure's order.", "The formation energy is relative to N₂ molecules, H₂ molecules, fcc Pd (ferromagnetic in r²SCAN+rVV10, unlike the real metal; the moments lower that metal by about 10 meV per Pd atom), graphite and Cl₂ molecules.", "Our list of phases has no other structure of this formula, so none was compared.", "In a crystal of molecules, the gap in r²SCAN+rVV10 was typically 35 to 45% narrower than by G₀W₀ in our tests."], "structure": {"cell": {"a": 7.521, "b": 9.087, "c": 11.882, "alpha": 82.48, "beta": 77.53, "gamma": 70.17}, "sites": [["N", "2i", 0.1069, 0.1741, 0.0723], ["N", "2i", 0.3911, 0.6657, 0.6935], ["H", "2i", 0.0212, 0.3401, 0.9364], ["H", "2i", 0.0328, 0.7225, 0.3944], ["H", "2i", 0.0661, 0.8413, 0.1945], ["H", "2i", 0.0874, 0.0886, 0.0329], ["H", "2i", 0.162, 0.3862, 0.0205], ["H", "2i", 0.1421, 0.926, 0.6247], ["H", "2i", 0.1564, 0.5099, 0.5375], ["H", "2i", 0.1871, 0.0687, 0.4345], ["H", "2i", 0.2721, 0.2388, 0.9184], ["H", "2i", 0.2408, 0.014, 0.1966], ["H", "2i", 0.2716, 0.2844, 0.6713], ["H", "2i", 0.3018, 0.1899, 0.1689], ["H", "2i", 0.3581, 0.7237, 0.0499], ["H", "2i", 0.3995, 0.0423, 0.0675], ["H", "2i", 0.3868, 0.5145, 0.8977], ["H", "2i", 0.4852, 0.9681, 0.289], ["Pd", "2i", 0.1425, 0.7457, 0.8107], ["C", "2i", 0.1427, 0.2924, 0.981], ["C", "2i", 0.1591, 0.6728, 0.3299], ["C", "2i", 0.1787, 0.7385, 0.2197], ["C", "2i", 0.2691, 0.8805, 0.5596], ["C", "2i", 0.2728, 0.1004, 0.13], ["C", "2i", 0.2809, 0.4599, 0.4718], ["C", "2i", 0.2955, 0.9592, 0.454], ["C", "2i", 0.3014, 0.5344, 0.3623], ["C", "2i", 0.3444, 0.67, 0.1372], ["C", "2i", 0.3994, 0.2365, 0.6073], ["C", "2i", 0.4119, 0.74, 0.5876], ["C", "2i", 0.42, 0.3207, 0.4986], ["C", "2i", 0.4633, 0.9016, 0.3703], ["C", "2i", 0.4696, 0.4657, 0.2787], ["C", "2i", 0.4864, 0.5379, 0.1656], ["Cl", "2i", 0.0205, 0.577, 0.7488], ["Cl", "2i", 0.2511, 0.9262, 0.8723]], "relaxed_in": "r²SCAN+rVV10", "before_relaxation": {"source": "a measured one from the Crystallography Open Database", "space_group": "P-1", "cell": {"a": 7.58, "b": 9.3, "c": 12.007, "alpha": 81.82, "beta": 76.57, "gamma": 69.42}, "sites": [["N", "2i", 0.1062, 0.1739, 0.0686], ["N", "2i", 0.3896, 0.67, 0.6917], ["H", "2i", 0.0187, 0.3342, 0.943], ["H", "2i", 0.0541, 0.7143, 0.3906], ["H", "2i", 0.0857, 0.8225, 0.2067], ["H", "2i", 0.0927, 0.097, 0.0329], ["H", "2i", 0.1517, 0.3749, 0.0109], ["H", "2i", 0.1551, 0.9226, 0.6167], ["H", "2i", 0.1795, 0.4984, 0.5315], ["H", "2i", 0.1961, 0.0558, 0.4396], ["H", "2i", 0.2458, 0.2463, 0.9192], ["H", "2i", 0.2553, 0.0203, 0.1764], ["H", "2i", 0.2958, 0.2715, 0.6664], ["H", "2i", 0.2982, 0.1797, 0.1563], ["H", "2i", 0.3608, 0.71, 0.0682], ["H", "2i", 0.387, 0.0585, 0.0591], ["H", "2i", 0.4011, 0.5097, 0.8872], ["H", "2i", 0.4756, 0.956, 0.2994], ["Pd", "2i", 0.1399, 0.7498, 0.8108], ["C", "2i", 0.1328, 0.2921, 0.9779], ["C", "2i", 0.1634, 0.6669, 0.3345], ["C", "2i", 0.1825, 0.7315, 0.2271], ["C", "2i", 0.2683, 0.8833, 0.5608], ["C", "2i", 0.2754, 0.1023, 0.1192], ["C", "2i", 0.2872, 0.4541, 0.4735], ["C", "2i", 0.2915, 0.9615, 0.456], ["C", "2i", 0.3047, 0.5283, 0.3657], ["C", "2i", 0.3481, 0.6632, 0.1439], ["C", "2i", 0.4052, 0.2321, 0.6081], ["C", "2i", 0.41, 0.7458, 0.5863], ["C", "2i", 0.4243, 0.3155, 0.4987], ["C", "2i", 0.4595, 0.9007, 0.3717], ["C", "2i", 0.4715, 0.4605, 0.2812], ["C", "2i", 0.4887, 0.5328, 0.1698], ["Cl", "2i", 0.0165, 0.5919, 0.747], ["Cl", "2i", 0.2523, 0.9172, 0.8748]]}}, "values": {"formation_energy_eV_per_atom": -0.125, "energy_above_hull_meV_per_atom": 181, "cohesive_energy_eV_per_atom": 4.84, "band_gap_eV": 2.11, "gap_is_direct": false, "least_direct_gap_eV": 2.13, "density_g_per_cm3": 1.79, "volume_Å3_per_atom": 10.34, "magnetic_order": "none", "covalent_groups_of_non_metals_per_formula_unit": {"C2H7N": 1, "C13H9N": 1}, "dimensions_of_bonding": 0, "is_polar": false, "nearest_neighbours_Å": {"N–H": 1.02, "H–C": 1.08, "N–C": 1.35, "C–C": 1.37, "N–Pd": 2.04, "Pd–Cl": 2.3}, "neighbours": {"N1": "1 H at 1.02 Å, 2 C at 1.47 Å (C–N–C 112°) and 1 Pd at 2.05 Å", "N2": "2 C at 1.35 Å (120° apart) and 1 Pd at 2.04 Å", "H1, H2, H3, H5, H6, H7, H8, H9, H10, H11, H12, H13, H14, H15 and H16": "1 C at 1.08 to 1.09 Å", "H4": "1 N at 1.02 Å, facing 1 Cl at 2.41 Å (N–H···Cl 138°)", "Pd": "2 N at 2.04 and 2.05 Å (180° apart) and 2 Cl at 2.30 and 2.32 Å [PdN₂Cl₂ square]", "C1 and C5": "3 H at 1.09 Å and 1 N at 1.47 Å", "C2, C3, C4, C6, C7, C9, C10, C13 and C15": "1 H at 1.08 to 1.09 Å and 2 C at 1.37 to 1.42 Å (C–C–C 120 to 121°)", "C8 and C12": "3 C at 1.39 to 1.44 Å", "C11 and C14": "1 N at 1.35 Å and 2 C at 1.42 to 1.44 Å", "Cl1 and Cl2": "1 Pd at 2.30 to 2.32 Å"}, "lowest_mixture_of_other_formulas": [{"formula": "C", "share_of_atoms": 0.361}, {"formula": "NH4Cl", "space_group": "P-43m", "share_of_atoms": 0.333, "formation_energy_eV_per_atom": -0.706, "structure_is_from": "the Materials Project"}, {"formula": "CH4", "space_group": "I-43m", "share_of_atoms": 0.278, "formation_energy_eV_per_atom": -0.258, "structure_is_from": "the Materials Project"}, {"formula": "Pd", "share_of_atoms": 0.028}], "energy_above_that_mixture_meV_per_atom": 181}, "measured": ["Measured at 200 K: a = 7.580 Å, b = 9.300 Å, c = 12.007 Å, α = 81.82°, β = 76.57° and γ = 69.42° (Zeitschrift für Kristallographie - New Crystal Structures 225, 655, 2010; COD 8102837). The relaxed volume is 3.2% smaller. In the measured cell, the relaxed fractional coordinates put every atom but H within 0.14 Å of its measured place, and every H within 0.25 Å. A measured place of H is often rough, above all where it was found with X-rays, which hardly see H and put it too near the atom that it is bonded to."], "notes_on_the_results": {"notes": ["DFT reaches this structure both by itself and after a learned potential has taken the relaxation's first steps. No distortion of lower symmetry was looked for, except any that an order of spins or orbitals brings, so the crystal may be unstable against one.", "The strongest bonds, judged by their lengths, form separate PdC₁₅N₂H₁₆Cl₂ groups, and the shortest contact between those is H–H at 1.98 Å. Between atoms other than H it is N–Cl at 3.24 Å.", "No moments survive from a start with parallel spins.", "The band gap is indirect, from the zone-boundary point k = (0, 0, 0.5) to the zone-boundary point k = (0, 0.5, 0.5). The least direct gap lies at the zone-boundary point k = (0, 0.5, 0). Here k is in the reciprocal axes of the conventional cell."]}, "run_times": {"relaxation_and_ground_state": ["The learned potential PET-MAD, first guess at the structure, which DFT may not use (72 atoms): 66 s on 4 vCPUs (AMD EPYC).", "r²SCAN+rVV10 single point, 2 runs (72 atoms, 12 k-points, spin-polarised): 27 to 40 s each on 16 vCPUs (Intel Xeon).", "r²SCAN+rVV10 relaxation, 3 runs (72 atoms): from 21 s (60 k-points, 2 steps) to 40 s (12 k-points, 14 steps) on 16 vCPUs, summing to 96 s.", "r²SCAN+rVV10 single point with band energies, 3 runs (72 atoms, 12 k-points): from 24 s (bands at 15 k-points) to 67 s (bands at 96 k-points) on 16 vCPUs, summing to 1.9 min.", "Together these used 79 vCPU-minutes."]}}